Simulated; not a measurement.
{"formula": "KCoRuCl6", "space_group": "C2", "property": "effective masses", "method": {"name": "r²SCAN+U+rVV10 without spin–orbit coupling or phonons, as the bare bands' conductivity masses, averaged over each edge's carriers at 300 K", "program": "The DFT code and BoltzTraP2 26.3.1"}, "notes": ["A carrier's mass is the harmonic mean over directions.", "The distance to the next band is the least at one k-point, among the states within 0.1 eV of the edge.", "The moments are held in their order, which a real crystal may have lost at 300 K. Another order, even of nearly the same energy, can halve or double a heavy mass.", "Values are capped at 50 mₑ. A heavier mass is only rough, and the interpolation's noise can make it far too light.", "These masses can depend strongly on the U, and with the same U two codes differed by a quarter in one of our tests. Real carriers in such a crystal may hop as small polarons, which are left out.", "The remaining notes are on the crystal's structure and ground state.", "The crystal's structure is within 0.1 Å of space group P312.", "r²SCAN+U+rVV10 can choose the wrong magnetic order, or give one to a crystal that really has none.", "With a U, an order of the d orbitals can distort a crystal far more than it really does."], "caution": "Some of these results are doubtful; see the notes after them.", "structure": {"cell": {"a": 6.223, "b": 10.75, "c": 6.866, "beta": 90.53}, "sites": [["K", "2a", 0, 0, 0], ["Co", "2b", 0, 0.6691, 0.5], ["Ru", "2b", 0, 0.3331, 0.5], ["Cl", "4c", 0.1285, 0.4974, 0.7019], ["Cl", "4c", 0.1745, 0.1875, 0.6998], ["Cl", "4c", 0.1877, 0.8215, 0.6981]], "relaxed_in": "r²SCAN+U+rVV10 (U = 2.3 eV on Co)", "starting_structure": "a calculated one from the Alexandria database"}, "values": {"electron_mass_mₑ": 36, "electron_masses_by_direction_mₑ": {"along a": 14, "along b": "over 50", "along c": "over 50"}, "electron_density_of_states_mass_mₑ": 13, "effective_density_of_conduction_states_at_300_K_per_cm3": 1.1e+21, "distance_to_the_next_conduction_band_of_its_spin_eV": 1.29, "hole_mass_mₑ": 10, "hole_masses_by_direction_mₑ": {"at 6° from a": 4.8, "at 6° from the normal to the ab plane": 20, "along b": 31}, "hole_density_of_states_mass_mₑ": 7.6, "effective_density_of_valence_states_at_300_K_per_cm3": 5.3e+20, "distance_to_the_next_valence_band_of_its_spin_eV": 0.01}, "ground_state": {"method": "r²SCAN+U+rVV10", "program": "dft", "energy_above_hull_meV_per_atom": 34, "magnetic_order": "antiferromagnetic", "kind_of_order_is_decided_in_this_method": false}, "notes_on_the_results": {"notes": ["Electrons: 14.3 mₑ along a, 100 along b and 340 along c, with a harmonic mean of 36.3. Their density-of-states mass, with all bands and valleys, is 12.5 mₑ. At the edge's own wavevector, the next band of its spin lies 1.39 eV higher. Among the states within 0.1 eV of the edge, that vertical distance falls to about 1.29 eV.", "The gap of these bands, 0.63 eV, is well under HSE06's, 2.10, but HSE06 can overstate the gaps of such compounds, so either may be the nearer.", "The magnetic cell is twice as large as the crystal's primitive cell. That folds the bands, so the next band can be the same one, brought from another wavevector.", "The remaining notes are on the crystal's structure and ground state.", "The crystal's relaxation began in space group P312 with 9 atoms in the primitive cell, and didn't keep that symmetry.", "The magnetic order is undecided, since the lowest states are too close to rank with confidence.", "The gap depends on the order: in r²SCAN+U+rVV10 and on the same k-points, another state, with a net moment of 2.0 μB per formula unit, has a gap that is 0.12 eV narrower.", "The crystal has moments on Ru, which has no U, and in our tests on such compounds the gap in r²SCAN+U+rVV10 was typically a third of HSE06's.", "The ground state leaves out spin–orbit coupling, which is strong on Ru, and can change or remove the moments, and with them the order and any gap."], "on_the_method": {"known_error": "We have no test on magnets or on bands as narrow as its electrons' and holes', whose masses depend strongly on the functional and the U, and whose real carriers often hop as small polarons."}}, "run_times": {"this_property": ["r²SCAN+U+rVV10 single point with band energies, 4 runs (18 atoms, 96 k-points, spin-polarised): from 29 s (bands at 42 k-points) to 4.5 min (bands at 320 k-points) on 16 vCPUs, summing to 10 min.", "BoltzTraP2, band interpolation and Boltzmann transport (18 atoms, 10 bands, 171 irreducible k-points): 5 s on 4 vCPUs (AMD EPYC).", "Together these used 2.7 vCPU-hours."]}}